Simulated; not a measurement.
{"formula": "Cs2Li2HfSe4", "space_group": "C222", "property": "electric field gradients and quadrupole couplings", "method": {"name": "r²SCAN+rVV10", "program": "dft", "known_error": "In our tests on 74 crystals, 83 quadrupole couplings of various elements lay typically 10% from the measured ones, and within 25% four times in five, though small ones can be far off."}, "notes": ["The gradients are for atoms at rest. Vzz is the tensor's principal value of largest size. A coupling is the size of eQVzz/h, for the isotope's tabulated quadrupole moment Q (Stone, IAEA, INDC(NDS)-0833, 2021). A site's number counts its element's sites in the structure's order.", "Spin–orbit coupling is left out, which can move the gradients at and beside Hf. In our tests it moved some heavy elements' by next to nothing, and Bi's in Bi₂Se₃ by over half.", "The remaining notes are on the crystal's structure and ground state.", "The gap in r²SCAN+rVV10 is typically 20 to 30% too narrow, by our tests."], "values": {"sites": {"Cs": {"Vzz_1e21_V_per_m2": -3.39, "asymmetry": 0.73, "isotope": "133Cs", "quadrupole_coupling_size_MHz": 0.281, "highest_NQR_line_MHz": 0.057}, "Li1": {"Vzz_1e21_V_per_m2": 0.051, "asymmetry": 0.31, "Vzz_axis": "along b", "isotope": "7Li", "quadrupole_coupling_size_MHz": 0.05, "highest_NQR_line_MHz": 0.025}, "Li2": {"Vzz_1e21_V_per_m2": 0.056, "asymmetry": 0.3, "Vzz_axis": "along b", "isotope": "7Li", "quadrupole_coupling_size_MHz": 0.054, "highest_NQR_line_MHz": 0.027}, "Hf": {"Vzz_1e21_V_per_m2": 3.75, "asymmetry": 0.08, "isotope": "177Hf", "quadrupole_coupling_size_MHz": 306, "highest_NQR_line_MHz": 65.5}, "Se": {"Vzz_1e21_V_per_m2": 3.8, "asymmetry": 0.8}}}, "structure": {"cell": {"a": 6.3, "b": 14.085, "c": 6.292}, "sites": [["Cs", "4k", 0.25, 0.25, 0.269], ["Li", "2a", 0, 0, 0], ["Li", "2c", 0.5, 0, 0.5], ["Hf", "2b", 0, 0.5, 0], ["Se", "8l", 0.2341, 0.4021, 0.767]], "relaxed_in": "r²SCAN+rVV10", "starting_structure": "a calculated one, made by putting other elements into a structure from the Materials Project or the Crystallography Open Database and relaxing it with the learned potential PET-OMat"}, "ground_state": {"method": "r²SCAN+rVV10", "program": "dft", "energy_above_hull_meV_per_atom": 16, "magnetic_order": "none"}, "run_times": {"this_property": ["r²SCAN+rVV10 single point with electric field gradients (9 atoms, 144 k-points): 44 s on 4 vCPUs (Intel Xeon)."]}}